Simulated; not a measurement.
{"formula": "YCu2", "space_group": "Imma", "property": "phonon-limited electrical resistivity", "method": {"name": "Harmonic phonons and their coupling to the electrons by linear response in r²SCAN, without spin–orbit coupling, and then the Boltzmann equation, whose result our own script scales to the converged plasma energy", "program": "dft", "known_error": "In our tests it gave 0.35 to 1.6 times the measured resistivities of 37 compounds, and typically 0.85 times."}, "notes": ["The mesh of phonons stands for a supercell 11 Å wide. The electrons' smearing of 0.4 eV, with which the phonons were calculated, can hide a weak charge-density wave. For the sums over the Fermi surface, the phonons and their coupling were interpolated onto a much denser mesh.", "The resistivity that is given without an axis is the inverse of the conductivity's mean over directions, the mean free path is a mean too, and the plasma energy a root mean square.", "In our tests on 20 superconductors, λ in r²SCAN was typically 1.5 times the value inferred from experiment."], "caution": "Some of these results are doubtful; see the notes after them.", "values": {"resistivity_300K_microohm_cm": 31, "resistivity_by_axis_300K_microohm_cm": {"a": 22, "b": 37, "c": 41}, "resistivity_rise_300K_percent_per_K": 0.35, "resistivity_77K_microohm_cm": 6.0, "resistivity_of_8nm_wire_along_best_of_three_axes_300K_microohm_cm": 30, "current_weighted_mean_free_path_300K_nm": 5.1, "drude_lifetime_300K_fs": 8.6, "electronic_thermal_conductivity_by_wiedemann_franz_300K_W_per_m_K": 24, "plasma_energy_eV": 4.3, "plasma_energy_by_axis_eV": {"a": 5.2, "b": 3.8, "c": 3.8}, "root_mean_square_fermi_speed_1e6_m_per_s": 0.45, "states_of_both_spins_at_fermi_level_per_eV_per_atom": 0.62, "electron_phonon_coupling_lambda": 0.5, "transport_electron_phonon_coupling": 0.51, "phonon_energy_below_which_half_of_the_transport_coupling_lies_meV": 11, "phonon_energy_below_which_half_of_the_resistivity_at_77K_lies_meV": 10}, "structure": {"cell": {"a": 4.257, "b": 6.857, "c": 7.256}, "sites": [["Y", "4e", 0, 0.25, 0.0429], ["Cu", "8h", 0, 0.0522, 0.665]], "relaxed_in": "r²SCAN", "starting_structure": "a measured one from the Crystallography Open Database"}, "ground_state": {"method": "r²SCAN", "program": "dft", "energy_above_hull_meV_per_atom": 0, "magnetic_order": "none"}, "notes_on_the_results": {"notes": ["In μΩ cm, the resistivity is 1207 times the transport coupling, λ_tr, over the square of the plasma energy in eV, times 0.98 for how fully 300 K excites the phonons, and times 0.95 for the rest: the current favours the states that scatter least, and the bands change within kT of the Fermi level. The rise with temperature and the value at 77 K are by Ziman's formula, which at 77 K lay 10 to 80% above the full Boltzmann equation in our tests.", "The wire is a square one along a, the best of three directions at right angles, whose walls scatter every electron diffusely. Wires in other directions may differ: in our two tests on cubic metals, they gave up to 7% more in NiAl, and about twice as much in ReO₃.", "The mean free path isn't scaled to the converged plasma energy, and its convergence with the mesh for the Fermi surface wasn't checked. With an eighth of the points on the mesh for the Fermi surface, the resistivity comes out within 1%, and changes by up to 3% along single directions, and the wire's differs by 3%. The full mesh's density of states is within 3% of the converged one. The phonons' own mesh wasn't refined. At q = (0, 0.5, 0.5) and q = (0.5, 0, 0.5) in the reciprocal axes of the cell that is given, where a distortion would double the primitive cell, the phonons are merely interpolated, so an instability there could be missed.", "The remaining notes are on the crystal's structure and ground state.", "Learned potentials relaxed some other structures of this formula and put them higher, and DFT didn't calculate them, so one may still be lower."]}, "run_times": {"this_property": ["r²SCAN single point, 2 runs (6 atoms): 7 s (96 k-points) and 17 s (864 k-points) on 4 vCPUs (AMD EPYC).", "r²SCAN relaxation (6 atoms, 360 k-points, 5 steps): 19 s on 4 vCPUs (AMD EPYC).", "r²SCAN DFPT electron–phonon coupling with its ground state, Boltzmann resistivity and Eliashberg equations (6 atoms, 432 k-points, 16-point q-mesh, 8,192-point fine k- and q-mesh): 44 min on 60 vCPUs (AMD EPYC).", "Together these used 44 vCPU-hours."]}}